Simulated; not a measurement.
{"material": "amorphous Ta₁O₁.₈₂N₀.₄₅ on monolayer WS₂", "family": "amorphous insulators on monolayer channels", "design": {"channel": "WS2", "host": "Ta", "guest": null, "share": 0.2, "nitrogen": 0.2}, "what": "one periodic stack of amorphous Ta₁O₁.₈₂N₀.₄₅ and monolayer WS₂, with two interfaces", "formula": "Ta34W12H8N16O65S24", "method": "A stack is periodic, with one perfect trigonal prismatic sheet of 12 formula units between the two faces of a film of the insulator. The film was melted and quenched alone by the learned potential PET-MAD, with every mass set to 25 u, and four hydrogens on each face, which extra anions balance (two H₂O in an oxide). Restraints kept it within 21 Å, the anions apart, and each hydrogen on an anion near its face. That potential, with D3's dispersion, laid the sheet on the film and set the stack's height. Then r²SCAN+rVV10 relaxed its atoms for up to about eight steps at Γ, and r²SCAN at one other k-point lined up the sheet and the film's middle by the potentials at their atoms. The insulator's edges are medians over 6 cells of the glass alone, which PET-MAD quenched and r²SCAN relaxed. They are from PBE0 with 1/ε∞ of exact exchange, in one snapshot of PET-MAD's zero-point and 300 K vibrations. The sheet is cut from the 2H crystal, as r²SCAN+rVV10 relaxes that. Its edges are the free sheet's in HSE06, each moved as spin–orbit coupling moves r²SCAN's. The code is our DFT code, but for the crystal, the spin–orbit shifts and the glass's ε∞, which are VASP's.", "check_against_measurements": {"summary": "This method failed its check, against 20 barriers for holes by photoemission on MoS₂ and WS₂ of one or more layers. A change of insulator was 1.31 eV off (root mean square), where 0.5 was allowed and predicting no change gives 1.28. The values were 1.0 eV off, and the worst, one each of TiO₂ and ZnO, 2.5 eV. Three changes of channel on silica were 0.95 eV off, against 0.57. Six conduction edges by internal photoemission were from 0.4 eV too low to 1.4 eV too high. These figures are from before hydrogen was tethered to the anions in the melt. The channel's gap, which the barrier for electrons subtracts, is unchecked, as are the density, the permittivity and the bonds.", "properties": {}}, "caveats": ["The barriers rest on the dipoles of the film's faces, which the potential and the assumed amount of hydrogen set, and the standard errors leave that out. The potential feels no long-range field, and nothing keeps a film unpolarised. So a stack's barriers are for the film's middle, between faces whose own can differ by 2 eV. An insulator that is grown on a sheet may meet it quite differently, and its screening of the sheet's gap isn't included.", "A stack has a gap if r²SCAN gives it over 0.3 eV at its one k-point. The others are averaged in, and the mean is unsound if they are the majority.", "By our own rule, a cell is partly crystallised if its cations' strongest Bragg peak is over half a perfect crystal's. Glassy ones have 0.15 to 0.4 of it, and some lie between.", "The hybrid's gaps of these glasses can miss those of real films by about 2 eV either way. Silica's is 9.9 eV against a measured 8.9 (Afanas'ev and Stesmans, 2000).", "The quick quench leaves defects in some films, such as molecules of water, or silicon with under four anions."], "this_stack": {"electron_barrier_ev": 0.291, "hole_barrier_ev": 1.793, "r2scan_gap_at_one_k_point_ev": 1.98}, "mean_of_all_stacks": {"electron_barrier_ev": 0.338, "hole_barrier_ev": 1.748, "percent_with_a_gap": 100.0}, "partly_crystallised": false, "strongest_bragg_peak_of_the_cations": 0.338, "closest_pair_across_without_hydrogen": {"atoms": "S–O", "angstrom": 2.75}, "hydrogens_on_no_anion": 0, "oxygens_with_two_or_more_hydrogens": 1, "quench_ps": 14.4, "structure_from_learned_potential": {"lattice_angstrom": [[10.97, 0.0, 0.0], [-5.485, 9.5, 0.0], [0.0, 0.0, 25.468]], "sites_fractional": [["W", 0.1805, 0.6674, 0.0559], ["S", 0.8465, 0.3336, 0.9939], ["S", 0.8476, 0.3342, 0.1166], ["W", 0.3469, 1.0, 0.056], ["S", 0.0145, 0.6688, 0.9948], ["S", 0.0133, 0.6659, 0.1176], ["W", 0.1805, 0.1672, 0.0551], ["S", 0.849, 0.835, 0.9946], ["S", 0.8448, 0.8333, 0.1174], ["W", 0.3483, 0.5015, 0.0546], ["S", 0.0137, 0.1667, 0.9939], ["S", 0.0146, 0.169, 0.116], ["W", 0.5138, 0.8337, 0.0555], ["S", 0.1801, 0.501, 0.994], ["S", 0.1811, 0.4995, 0.1163], ["W", 0.5149, 0.3338, 0.054], ["S", 0.1776, 0.997, 0.9958], ["S", 0.1809, 0.0022, 0.1175], ["W", 0.6803, 0.6673, 0.0549], ["S", 0.3465, 0.3335, 0.9934], ["S", 0.3504, 0.3355, 0.1144], ["W", 0.8468, 0.0006, 0.0557], ["S", 0.5141, 0.668, 0.9934], ["S", 0.5139, 0.6666, 0.1162], ["W", 0.6806, 0.1672, 0.0555], ["S", 0.3466, 0.8343, 0.9945], ["S", 0.3475, 0.834, 0.1173], ["W", 0.8474, 0.5005, 0.0553], ["S", 0.5134, 0.1649, 0.9941], ["S", 0.514, 0.1689, 0.1165], ["W", 0.0125, 0.8327, 0.057], ["S", 0.6816, 0.501, 0.9932], ["S", 0.6793, 0.5, 0.116], ["W", 0.0132, 0.3339, 0.055], ["S", 0.6807, 0.0007, 0.9941], ["S", 0.6806, 0.0008, 0.1169], ["Ta", 0.681, 0.7103, 0.6957], ["Ta", 0.8404, 0.8635, 0.27], ["O", 0.1766, 0.3753, 0.4983], ["Ta", 0.6669, 0.1524, 0.5258], ["O", 0.3681, 0.0669, 0.5484], ["O", 0.4343, 0.3544, 0.4177], ["O", 0.2474, 0.3004, 0.6105], ["O", 0.4804, 0.0566, 0.8443], ["O", 0.7836, 0.6238, 0.7359], ["O", 0.4753, 0.7541, 0.4393], ["O", 0.8418, 0.4568, 0.8089], ["Ta", 0.5748, 0.9387, 0.7127], ["O", 0.2185, 0.6184, 0.674], ["N", 0.5647, 0.315, 0.7397], ["Ta", 0.8441, 0.0497, 0.3924], ["O", 0.8052, 0.1863, 0.4784], ["O", 0.1849, 0.3341, 0.3972], ["Ta", 0.8522, 0.2704, 0.6586], ["O", 0.4846, 0.2552, 0.6226], ["O", 0.331, 0.8893, 0.4543], ["Ta", 0.2562, 0.7439, 0.726], ["Ta", 0.2316, 0.008, 0.3618], ["N", 0.3986, 0.9563, 0.7051], ["O", 0.8303, 0.4444, 0.4397], ["O", 0.4357, 0.7754, 0.7505], ["O", 0.3889, 0.9901, 0.352], ["Ta", 0.0851, 0.4105, 0.355], ["O", 0.152, 0.6072, 0.7809], ["O", 0.0368, 0.3729, 0.6275], ["O", 0.3692, 0.8401, 0.5988], ["O", 0.6473, 0.0315, 0.3963], ["O", 0.3922, 0.6087, 0.2351], ["O", 0.6804, 0.0562, 0.7712], ["Ta", 0.4624, 0.6346, 0.3073], ["O", 0.7897, 0.5924, 0.3555], ["Ta", 0.2532, 0.1479, 0.5747], ["Ta", 0.4012, 0.3647, 0.7438], ["O", 0.7769, 0.21, 0.5885], ["Ta", 0.1172, 0.1744, 0.2621], ["O", 0.8398, 0.9819, 0.8401], ["N", 0.3029, 0.1646, 0.7092], ["O", 0.2574, 0.3961, 0.7111], ["N", 0.871, 0.9668, 0.3331], ["O", 0.0573, 0.2834, 0.2945], ["O", 0.0828, 0.8198, 0.3657], ["O", 0.9613, 0.0239, 0.2258], ["Ta", 0.2937, 0.87, 0.5339], ["O", 0.0024, 0.0151, 0.7489], ["N", 0.6678, 0.5477, 0.4643], ["O", 0.5005, 0.4664, 0.3056], ["O", 0.5792, 0.3457, 0.8679], ["O", 0.1827, 0.7582, 0.2739], ["O", 0.6568, 0.3453, 0.5417], ["Ta", 0.9612, 0.8136, 0.5955], ["Ta", 0.9575, 0.941, 0.4847], ["Ta", 0.0004, 0.4354, 0.8039], ["O", 0.9801, 0.252, 0.7966], ["Ta", 0.672, 0.4508, 0.6088], ["O", 0.8823, 0.8978, 0.5539], ["Ta", 0.8684, 0.596, 0.4952], ["O", 0.1367, 0.5466, 0.4156], ["O", 0.6425, 0.1323, 0.6763], ["O", 0.3197, 0.1401, 0.9114], ["O", 0.5689, 0.9586, 0.5354], ["Ta", 0.8637, 0.0643, 0.7727], ["N", 0.2039, 0.1039, 0.3065], ["Ta", 0.1602, 0.9968, 0.7434], ["O", 0.3805, 0.3119, 0.5154], ["Ta", 0.406, 0.1792, 0.8515], ["O", 0.2469, 0.0973, 0.4245], ["O", 0.0157, 0.1007, 0.4317], ["O", 0.5688, 0.6367, 0.3802], ["O", 0.3686, 0.583, 0.6017], ["Ta", 0.7671, 0.4505, 0.7377], ["O", 0.1263, 0.0015, 0.6186], ["N", 0.1309, 0.1058, 0.5165], ["O", 0.5788, 0.7121, 0.5302], ["O", 0.6012, 0.5544, 0.6409], ["O", 0.3522, 0.3121, 0.8113], ["O", 0.2952, 0.6846, 0.5176], ["Ta", 0.6163, 0.7085, 0.458], ["N", 0.5967, 0.8237, 0.6516], ["Ta", 0.5441, 0.3437, 0.4804], ["O", 0.9168, 0.3912, 0.7276], ["O", 0.0012, 0.5141, 0.3217], ["N", 0.9641, 0.778, 0.4668], ["O", 0.2551, 0.3035, 0.2172], ["N", 0.7758, 0.4175, 0.6589], ["N", 0.1105, 0.7996, 0.556], ["Ta", 0.964, 0.6666, 0.3224], ["Ta", 0.2266, 0.4432, 0.6435], ["Ta", 0.4971, 0.7753, 0.5859], ["O", 0.2735, 0.52, 0.3251], ["O", 0.1212, 0.8128, 0.7234], ["Ta", 0.1492, 0.527, 0.4874], ["N", 0.5719, 0.1885, 0.4606], ["O", 0.8735, 0.1354, 0.6955], ["O", 0.6447, 0.7556, 0.2692], ["O", 0.0487, 0.452, 0.8744], ["Ta", 0.2231, 0.2521, 0.4545], ["N", 0.8214, 0.6154, 0.5682], ["O", 0.9905, 0.5154, 0.5168], ["O", 0.4454, 0.7871, 0.3378], ["Ta", 0.5895, 0.4682, 0.3668], ["Ta", 0.4761, 0.1599, 0.687], ["Ta", 0.7393, 0.2668, 0.4114], ["O", 0.8609, 0.7875, 0.6589], ["O", 0.7212, 0.8631, 0.7413], ["O", 0.5274, 0.5629, 0.7374], ["O", 0.6351, 0.3163, 0.3628], ["N", 0.8981, 0.2494, 0.3789], ["N", 0.7739, 0.8901, 0.4484], ["Ta", 0.4543, 0.8907, 0.4011], ["N", 0.9184, 0.7439, 0.2653], ["O", 0.2321, 0.0265, 0.8088], ["H", 0.2921, 0.57, 0.2319], ["H", 0.2727, 0.7815, 0.2895], ["H", 0.2, 0.8267, 0.247], ["H", 0.328, 0.4018, 0.2199], ["H", 0.5578, 0.0629, 0.8239], ["H", 0.7798, 0.885, 0.8499], ["H", 0.0826, 0.4585, 0.9098], ["H", 0.6207, 0.3907, 0.9007]]}, "structure_after_r2scan": {"lattice_angstrom": [[10.97, 0.0, 0.0], [-5.485, 9.5, 0.0], [0.0, 0.0, 25.468]], "sites_fractional": [["W", 0.2144, 0.668, 0.0579], ["S", 0.8807, 0.3344, 0.9957], ["S", 0.8811, 0.3341, 0.119], ["W", 0.3806, 0.0008, 0.0578], ["S", 0.048, 0.6687, 0.9964], ["S", 0.0474, 0.6664, 0.1199], ["W", 0.215, 0.1677, 0.0572], ["S", 0.8819, 0.8347, 0.9965], ["S", 0.8791, 0.8338, 0.1197], ["W", 0.3817, 0.5014, 0.0571], ["S", 0.048, 0.1674, 0.9956], ["S", 0.049, 0.1691, 0.1186], ["W", 0.5477, 0.8344, 0.0577], ["S", 0.2144, 0.5018, 0.9958], ["S", 0.2145, 0.5003, 0.1189], ["W", 0.5483, 0.3343, 0.0565], ["S", 0.2121, 0.998, 0.997], ["S", 0.2149, 0.002, 0.1199], ["W", 0.7139, 0.6677, 0.0575], ["S", 0.3809, 0.3346, 0.9952], ["S", 0.3835, 0.3352, 0.1178], ["W", 0.8813, 0.0014, 0.0577], ["S", 0.5481, 0.6685, 0.9957], ["S", 0.5475, 0.6673, 0.1192], ["W", 0.7142, 0.1676, 0.0573], ["S", 0.3809, 0.8345, 0.9961], ["S", 0.3812, 0.8344, 0.1195], ["W", 0.8813, 0.5011, 0.0575], ["S", 0.5468, 0.1661, 0.9954], ["S", 0.548, 0.1685, 0.1188], ["W", 0.0473, 0.8338, 0.0588], ["S", 0.7154, 0.502, 0.9955], ["S", 0.7138, 0.5004, 0.1188], ["W", 0.0476, 0.3344, 0.0572], ["S", 0.7145, 0.0007, 0.996], ["S", 0.7146, 0.0014, 0.1194], ["Ta", 0.6609, 0.7002, 0.691], ["Ta", 0.844, 0.8745, 0.2741], ["O", 0.1383, 0.3713, 0.5109], ["Ta", 0.6593, 0.1542, 0.5192], ["O", 0.3544, 0.0801, 0.5416], ["O", 0.4634, 0.3509, 0.4001], ["O", 0.2255, 0.2934, 0.6109], ["O", 0.4788, 0.0713, 0.8421], ["O", 0.7585, 0.6082, 0.7362], ["O", 0.465, 0.7519, 0.4371], ["O", 0.8273, 0.4369, 0.8093], ["Ta", 0.5612, 0.9349, 0.7094], ["O", 0.1979, 0.6177, 0.6673], ["N", 0.5371, 0.3023, 0.7471], ["Ta", 0.8409, 0.0535, 0.3967], ["O", 0.8004, 0.1747, 0.4761], ["O", 0.1774, 0.3404, 0.4103], ["Ta", 0.8265, 0.2631, 0.6557], ["O", 0.4557, 0.246, 0.6158], ["O", 0.3192, 0.8943, 0.4517], ["Ta", 0.2333, 0.7425, 0.7197], ["Ta", 0.2436, 0.0296, 0.3767], ["N", 0.3783, 0.9705, 0.7068], ["O", 0.8211, 0.4384, 0.4385], ["O", 0.4147, 0.7752, 0.7438], ["O", 0.3948, 0.0098, 0.3554], ["Ta", 0.0923, 0.4195, 0.3589], ["O", 0.133, 0.6074, 0.7738], ["O", 0.0114, 0.3681, 0.6247], ["O", 0.3677, 0.8526, 0.599], ["O", 0.6469, 0.0326, 0.3927], ["O", 0.3863, 0.6309, 0.239], ["O", 0.6691, 0.0522, 0.7655], ["Ta", 0.4647, 0.6461, 0.3068], ["O", 0.8097, 0.6094, 0.3644], ["Ta", 0.2326, 0.134, 0.585], ["Ta", 0.3713, 0.3587, 0.7401], ["O", 0.7604, 0.2263, 0.5834], ["Ta", 0.1231, 0.1792, 0.2711], ["O", 0.8351, 0.9799, 0.8316], ["N", 0.2995, 0.1823, 0.6979], ["O", 0.2293, 0.3979, 0.7092], ["N", 0.8764, 0.9795, 0.3369], ["O", 0.0672, 0.2994, 0.2975], ["O", 0.0887, 0.8438, 0.3763], ["O", 0.973, 0.0321, 0.2317], ["Ta", 0.2931, 0.8838, 0.5335], ["O", 0.0017, 0.0189, 0.7388], ["N", 0.6362, 0.5327, 0.4679], ["O", 0.5249, 0.4917, 0.2953], ["O", 0.5502, 0.3614, 0.8571], ["O", 0.1911, 0.7818, 0.2837], ["O", 0.6368, 0.3443, 0.5328], ["Ta", 0.943, 0.7923, 0.5968], ["Ta", 0.9343, 0.9253, 0.4907], ["Ta", 0.9908, 0.4282, 0.7975], ["O", 0.9678, 0.2466, 0.7854], ["Ta", 0.641, 0.4293, 0.6052], ["O", 0.859, 0.8797, 0.5599], ["Ta", 0.8288, 0.5715, 0.4959], ["O", 0.1327, 0.5539, 0.4199], ["O", 0.6156, 0.1056, 0.6648], ["O", 0.3001, 0.1368, 0.9025], ["O", 0.552, 0.9609, 0.5307], ["Ta", 0.8579, 0.0553, 0.7641], ["N", 0.2051, 0.1176, 0.3215], ["Ta", 0.1597, 0.9977, 0.7269], ["O", 0.3587, 0.3241, 0.5117], ["Ta", 0.3869, 0.1797, 0.843], ["O", 0.2694, 0.1337, 0.4388], ["O", 0.009, 0.0836, 0.436], ["O", 0.5734, 0.6382, 0.378], ["O", 0.3472, 0.577, 0.5987], ["Ta", 0.7382, 0.4358, 0.7424], ["O", 0.1104, 0.9916, 0.6309], ["N", 0.1017, 0.0946, 0.5276], ["O", 0.5613, 0.7087, 0.5282], ["O", 0.5843, 0.5473, 0.6338], ["O", 0.31, 0.3025, 0.8057], ["O", 0.2849, 0.6923, 0.5192], ["Ta", 0.6027, 0.7024, 0.4561], ["N", 0.5794, 0.8103, 0.6483], ["Ta", 0.5037, 0.3218, 0.4713], ["O", 0.894, 0.3881, 0.7215], ["O", 0.0168, 0.5307, 0.3274], ["N", 0.9364, 0.7592, 0.4743], ["O", 0.2696, 0.2919, 0.2251], ["N", 0.7095, 0.3732, 0.6634], ["N", 0.1152, 0.8206, 0.5598], ["Ta", 0.984, 0.6895, 0.3302], ["Ta", 0.2015, 0.4399, 0.6407], ["Ta", 0.4782, 0.7678, 0.5831], ["O", 0.2869, 0.5158, 0.3333], ["O", 0.0958, 0.8011, 0.7115], ["Ta", 0.133, 0.5325, 0.4917], ["N", 0.5672, 0.1851, 0.4533], ["O", 0.8511, 0.1258, 0.6887], ["O", 0.6475, 0.7771, 0.2711], ["O", 0.0548, 0.4416, 0.8657], ["Ta", 0.1813, 0.2441, 0.4709], ["N", 0.8118, 0.5983, 0.5729], ["O", 0.9725, 0.5184, 0.5187], ["O", 0.4324, 0.7918, 0.338], ["Ta", 0.6096, 0.481, 0.3561], ["Ta", 0.4756, 0.1706, 0.6857], ["Ta", 0.7353, 0.2686, 0.4042], ["O", 0.8453, 0.7741, 0.6604], ["O", 0.7053, 0.8594, 0.7348], ["O", 0.5062, 0.5557, 0.7306], ["O", 0.6633, 0.3313, 0.3498], ["N", 0.9034, 0.2532, 0.3809], ["N", 0.7618, 0.8865, 0.4518], ["Ta", 0.451, 0.8966, 0.4007], ["N", 0.9255, 0.7575, 0.2741], ["O", 0.2282, 0.0267, 0.793], ["H", 0.2898, 0.5651, 0.2301], ["H", 0.2786, 0.7906, 0.2971], ["H", 0.2162, 0.8605, 0.2605], ["H", 0.3688, 0.3498, 0.233], ["H", 0.5495, 0.0741, 0.8186], ["H", 0.77, 0.9096, 0.8551], ["H", 0.0834, 0.4156, 0.8974], ["H", 0.5769, 0.4011, 0.8917]]}, "definitions": "The barrier for holes is the channel's valence edge less the insulator's, and that for electrons is the insulator's conduction edge less the channel's. By our own rule, the glass's valence edge passes over one filled level for every 20 anions, which in oxides usually puts it 0.2 to 0.7 eV under the highest, and with nitrogen can put it further. Its conduction edge passes over up to as many empty levels that are spread over fewer than ten atoms.", "run_times": ["r²SCAN and HSE06 on the channel in our DFT code, 2 runs (3 to 12 atoms): 22 to 28 s each on 16 vCPUs (AMD EPYC, Intel Xeon).", "melt, quench and vibrations of the glass with PET-MAD, 6 runs (98 atoms): 875 to 1,927 s each on 4 vCPUs (AMD EPYC, Intel Xeon).", "r²SCAN relaxation of the glass in our DFT code, 6 runs (98 atoms): 231 to 606 s each on 16 vCPUs (AMD EPYC, Intel Xeon).", "levels of the glass in our DFT code, once with HSE06 and twice with dielectric-dependent PBE0, 6 runs (98 atoms): 158 to 317 s each on 16 vCPUs (AMD EPYC).", "melt and quench of the film with PET-MAD, 16 runs (123 atoms): 1,409 to 2,409 s each on 4 vCPUs (AMD EPYC).", "relaxation of the sheet on the film with PET-MAD and D3, 16 runs (159 atoms): 415 to 736 s each on 4 vCPUs (AMD EPYC).", "r²SCAN+rVV10 relaxation of the stack in our DFT code, 16 runs (159 atoms): 61 to 128 s each on 16 vCPUs (AMD EPYC, Intel Xeon)."]}